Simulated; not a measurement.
{"formula": "GeSb4Te7", "space_group": "P-3m1", "property": "relaxed structure and formation energy", "method": {"name": "r²SCAN+rVV10", "program": "dft", "known_error": "On layered crystals in our tests, it missed measured formation enthalpies by 0.08 eV per atom and volumes by 1.9% on average. Its competing phases and elements may have used one too. Put on one zero, their energies agreed within 0.13 meV per atom in nine of ten, but about one magnetic run in fifty ended in another state."}, "notes": ["A learned potential took the relaxation's first steps, and DFT finished it. No distortion of lower symmetry was looked for, except any that an order of spins or orbitals brings, so the crystal may be unstable against one.", "The hull is built from a list of measured and predicted phases of these elements, in the same method. Most of those were relaxed by a learned potential and then loosely by DFT, which in a few left the potential's cell as it was.", "A label such as Sb1 counts that element's sites, in the structure's order.", "The formation energy is relative to diamond Ge, rhombohedral Sb and trigonal Te.", "Our list of phases has no other structure of this formula, so none was compared.", "Without spin–orbit coupling, a narrow gap in r²SCAN+rVV10 of a compound of Sb, Te, Hg or Tl can be too wide as well as too narrow.", "With spin–orbit coupling a gap in r²SCAN+rVV10 is usually too narrow, so it needn't be nearer the real one than the gap without."], "caution": "Some of these results are doubtful; see the notes after them.", "structure": {"cell": {"a": 4.27, "c": 24.055}, "sites": [["Ge", "1a", 0, 0, 0], ["Sb", "2d", "1/3", "2/3", 0.1528], ["Sb", "2d", "1/3", "2/3", 0.4176], ["Te", "1b", 0, 0, 0.5], ["Te", "2c", 0, 0, 0.2234], ["Te", "2d", "1/3", "2/3", 0.6533], ["Te", "2d", "1/3", "2/3", 0.9304]], "relaxed_in": "r²SCAN+rVV10", "before_relaxation": {"source": "a calculated one from the Materials Project", "space_group": "P-3m1", "cell": {"a": 4.289, "c": 24.638}, "sites": [["Ge", "1a", 0, 0, 0], ["Sb", "2d", "1/3", "2/3", 0.1502], ["Sb", "2d", "1/3", "2/3", 0.4189], ["Te", "1b", 0, 0, 0.5], ["Te", "2c", 0, 0, 0.219], ["Te", "2d", "1/3", "2/3", 0.6503], ["Te", "2d", "1/3", "2/3", 0.9314]]}}, "values": {"formation_energy_eV_per_atom": -0.118, "energy_above_hull_meV_per_atom": 2, "cohesive_energy_eV_per_atom": 2.85, "band_gap_eV": 0.31, "gap_is_direct": false, "least_direct_gap_eV": 0.34, "density_g_per_cm3": 6.35, "volume_Å3_per_atom": 31.66, "magnetic_order": "none", "formation_energy_with_spin_orbit_eV_per_atom": -0.108, "band_gap_with_spin_orbit_eV": 0.0, "states_at_fermi_level_with_spin_orbit_per_eV_per_atom": 0.005, "dimensions_of_bonding": 2, "is_polar": false, "nearest_neighbours_Å": {"Ge–Te": 2.98, "Sb–Te": 2.99}, "neighbours": {"Ge": "6 Te at 2.98 Å [GeTe₆ octahedron]", "Sb1 and Sb2": "6 Te at 2.99 to 3.18 Å [SbTe₆ octahedron, angles 84 to 92°]", "Te1": "6 Sb at 3.16 Å", "Te2 and Te3": "3 Sb at 2.99 to 3.00 Å", "Te4": "3 Ge at 2.98 Å and 3 Sb at 3.18 Å"}, "lowest_mixture_of_other_formulas": [{"formula": "GeSb6Te10", "space_group": "R-3m", "share_of_atoms": 0.885, "formation_energy_eV_per_atom": -0.123, "structure_is_by_analogy": true}, {"formula": "GeSbTe3", "space_group": "R-3", "share_of_atoms": 0.104, "formation_energy_eV_per_atom": -0.108, "structure_is_by_analogy": true}, {"formula": "Ge", "share_of_atoms": 0.01}], "energy_above_that_mixture_meV_per_atom": 2}, "measured": ["Measured: density 6.503 g/cm³ (trigonal, calculated from lattice parameters).", "Measured: formation enthalpy -135.32 kJ/mol (layered tetradymite-like, 298 K, silver-saturated, extrapolated from 455-505 K, EMF of galvanic cells).", "Measured on GeSb4Te7 (amorphous): optical gap 0.5 eV (film, optical transmission)."], "notes_on_the_results": {"notes": ["The values with spin–orbit coupling rest on a further run, with no atom moved. All the others leave it out. The states at the Fermi level that it has with the coupling are averaged over about 0.1 eV, and the mesh of k-points doesn't resolve so few.", "With a gap as narrow as this crystal's, r²SCAN+rVV10 can put the wrong valley lowest, as it does in Ge.", "Through its 6 Te, Ge shares edges with 6 Ge and 6 Sb, and corners with 6 Sb. Through its 6 Te, Sb1 shares edges with 3 Ge and 6 Sb, and corners with 3 Ge. Through its 6 Te, Sb2 shares edges with 9 Sb, and corners with 3 Sb (Sb–Te–Sb 180°).", "The strongest bonds, judged by their lengths, form layers, and the shortest contact between those is Te–Te at 3.86 Å.", "No moments survive from a start with parallel spins.", "The band gap is indirect, from A to a point near k = (0.07, 0, 0.25). At their nearest, the two edges' k-points lie 0.14 Å⁻¹ apart. The least direct gap lies at A. Here k is in the reciprocal axes of the conventional cell.", "With spin–orbit coupling any gap is at most 0.03 eV."]}, "run_times": {"relaxation_and_ground_state": ["r²SCAN+rVV10 single point, 4 runs (12 atoms): from 8 s (36 k-points, spin-polarised, light settings) to 10 s (36 k-points, light settings) on 4 vCPUs, summing to 35 s.", "r²SCAN+rVV10 relaxation, 2 runs (12 atoms): 27 s (144 k-points, 5 steps) and 42 s (98 k-points, 7 steps) on 4 vCPUs (Intel Xeon 6975P-C).", "r²SCAN+rVV10 single point with band energies, 5 runs (12 atoms, 144 k-points): from 6 s (bands at 12 k-points) to 12 s (bands at 72 k-points) on 16 vCPUs (AMD EPYC), summing to 43 s.", "r²SCAN+rVV10+SOC single point with band energies, 2 runs (12 atoms, 36 k-points): 15 s (bands at 10 k-points) and 18 s (with a search for the band edges over many further k-points) on 16 vCPUs (AMD EPYC).", "r²SCAN+rVV10+SOC single point with density of states (12 atoms, 98 k-points, 784-point k-mesh for the density of states): 3.8 min on 16 vCPUs (AMD EPYC).", "Together these used 87 vCPU-minutes."]}}